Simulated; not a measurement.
{"title": "A matched pair for the selective deposition of Ru: RuCp₂, with hexyne as the inhibitor, on TiN(100) and on SiO₂", "precursor": "RuCp₂ [bis(cyclopentadienyl)ruthenium]", "inhibitor": "hexyne [3-hexyne]", "co-reactant": "H₂ [hydrogen]", "series": ["Selective deposition: each precursor, after hexyne [3-hexyne], on two surfaces. The first is bare TiN(100), and the second is amorphous SiO₂ with 4.1 OH per nm²", "Selective deposition: RuCp₂ [bis(cyclopentadienyl)ruthenium], after each inhibitor, on two surfaces. The first is bare TiN(100), and the second is amorphous SiO₂ with 4.1 OH per nm²"], "method": "Plane-wave PAW DFT, on periodic slabs. Learned potentials quenched any glass and proposed the poses and paths, and r²SCAN+rVV10 refined the lowest, so it gives the structures, bond lengths and charges. The other functionals' energies are single points on those structures, with hybrids only where the slab has a gap. A lower pose or path may exist, and only a few sorts of first reaction were searched. On a layer those were up to three sorts at what is left of the surface, and one attack on the inhibitor.", "known_errors": "Such calculations failed our test of whether they predict a measured selectivity. A kinetic rule, which we fixed beforehand, turned their energies into a call of growth on one surface, on the other, or with no selectivity. It was right for 22 of 50 published cases (44%), where always saying “no selectivity” is right for 25. Of the 25 selective cases it got 6 and had 3 backwards, and it called 9 of the other 25 selective. Where all the functionals agreed it was right for 19 of 38. On 24 further cases it got 11, as does that same guess. This tests the slabs, the energies and that rule together, and says nothing of any one energy's accuracy. The simpler comparisons of rates that are given here weren't tested themselves, and neither they nor the methods' agreement should be read as a forecast of whether or where a film grows. Each surface is one small, ideal patch, which is taken to stay as it is. A rate is that of the most reactive site that was found, however scarce, so a face with few such sites can seem as reactive as one with many. Steps, grain boundaries, dirt, later reactions, the precursor's decomposition in the gas and the growth of nuclei are left out, so a ratio of first steps' rates isn't a film's selectivity. This method's transition states missed our check against measurements: r²SCAN+rVV10 put 18 of 19, mostly of small molecules on silicon and metals, lower against the gas than experiments do, and was off by 0.38 eV on average (76% of their mean size, or 3.7 decades in a rate at 250 °C), and rev-vdW-DF2 by 0.30 eV (59%). A second check judged r²SCAN+rVV10's mean errors by pass marks that we fixed beforehand. Its measurements are mostly of small molecules, and its desorptions mostly of weakly bound ones, near 200 K. The 55 free-energy barriers to desorption from metals were 22% off, mostly too high, which passes, but is no better than guessing one value for all (rev-vdW-DF2 was 30% off, mostly too low, and misses). Without Au and Ag r²SCAN+rVV10's error is 32%, which would miss. The 31 on bare oxides and graphite were 18% off, which passes (rev-vdW-DF2 was 29% off, and misses). The 20 prefactors of desorption were 1.5 decades off, mostly too high, which only just passes, but is no better than guessing one value for all. The 16 free-energy barriers to a first reaction on metals were 26% off, mostly too low, which misses (rev-vdW-DF2 was 26% off, mostly too low, and misses). The 14 free-energy barriers to a layer's decomposition on metals were 51% off, mostly too high, which misses, and is no better than guessing one value for all (rev-vdW-DF2 was 50% off, and misses). The worst was four times too high, in a perfect layer that left its fragments no free site, and 3 more layers gave no value. The 10 chances that a precursor reacts at a collision were 4.2 decades off, too high in 8, which misses, and is no better than guessing one value for all (rev-vdW-DF2 was 4.0 decades off, too high in 8, and misses). About half of those references are our estimates from the dose that saturates a face, whereas the calculation is for its best site. The 12 chances that H₂ or CH₄ reacts at a collision with a metal were 1.6 decades off, too high in 12, which passes (rev-vdW-DF2 was 1.0 decades off, too high in 10, and passes). The 43 full layers' densities were 27% off, which misses. On metals the outcome was right for 42 of 43 molecules that react on heating, and 18 of 27 that leave whole, which misses. Another 5 of its slowest cases hadn't ended. No rate was checked for a precursor of Mo, Ru or Hf, on a native oxide, or for any precursor on a layer. The SiO₂ slab isn't in its lowest form. The values here count from the slab as it was prepared, unless they say otherwise.", "definitions": "Energies are electronic ones, in eV, with no zero-point term. A binding energy, a top and a reaction energy count from the surface and the molecule apart, and are negative where they lie lower. A reaction's top is its highest saddle, or what stands in for one, and its products may lie higher still. Its barrier is that top above the whole molecule's bound state, as it's given. No barrier was searched between that state and the gas or a path's start, so the desorption barrier is taken as the binding's size. A reaction's values are those of the site where its path was followed, and its product may lie lower at another. A table of the fastest reaction's rates takes each method's own fastest at each temperature. But on a layer each reaction's way in from the gas was followed too, and gives the top where it's the harder step. A layer's loss counts from the intact layer, with any co-reactant apart. It's that of one of the better-held molecules, so a weaker one may go sooner, and the last ones later. A method that has no value for it is given r²SCAN+rVV10's in the fates. Those and the uptakes are a freshly dosed layer's, before any co-reactant. A star marks what is bound to the surface, and ·H a molecule or ligand that has taken up a hydrogen.", "rates": {"about": "Rates are by transition-state theory, from each named method's energies on r²SCAN+rVV10's structures, with a value for each temperature. The spread is the range of the methods' logarithms. rev-vdW-DF2 and optB88-vdW are close kin, so their agreement shows little. Gases are ideal, with their translation, rigid rotation, symmetry number and spin. Calculated vibrations are r²SCAN+rVV10's harmonic ones, of the whole molecule and of the surface's light atoms that it engages. A small imaginary one counts as real, and any under 50 cm⁻¹ is raised to that. Estimated vibrations come from a rule of ours, which turns a gas's rigid motions into soft vibrations and is fitted to calculated ones, so their prefactors are only typical ones. On 919 calculated states, most of them outside that fit, it misses the free energy's thermal part by 12% on average (about 13-fold in a rate at 280 °C), and by far more with bulky ligands, so it's shifted to match a like calculated state where there is one. For a bulky precursor that is bonded or reacting on an insulator's layer, that shift instead comes from fits of ours to how tightly its structure is held, made on about 4,000 calculated states. With each face left out in turn, they miss those states' thermal part by 5% on average (about threefold in a rate at 250 °C). They're less sure in the most crowded states, and at a top that is no saddle. On a conductor's layer the same fits are used, and are less sure, since they were made on insulators. They're corrected there by half of their mean miss on the clean face, for that precursor or else for others. Every site is taken to cover 0.2 nm², to match the calculated one, to ignore its neighbours and to trap each molecule that strikes it while it's empty. Desorption follows from that by detailed balance. “At once” marks a constant over kT/h, about 10¹³ s⁻¹, where this theory fails and no spread is given. A reaction's rate is how fast an unreacted site is converted for good, if that were its only reaction. A product can fall back until its by-product leaves, or until a further step uses it up, which is assumed to take a second. Only the time that a site spends unreacted is counted, so a rate can exceed that step's. A layer's group that leaves as a molecule counts as lost only once it's in the gas. An H atom that splits off an arriving molecule on a metal is assumed not to return. The rate includes the wait for a molecule, so it can't exceed the collisions, and methods that all reach that limit may still differ on the barrier. Tunnelling, other conformers and a weakly bound molecule's free gliding are left out, so the spread isn't the whole error. These are single steps on an ideal face, and not rates of growth.", "celsius": [150, 250, 350], "pressures_Pa": {"precursor": 10, "inhibitor": 100, "co-reactant": 100}}, "surfaces": {"TiN(100)": {"is": "bare TiN(100)", "work_function_eV": {"r²SCAN+rVV10": 2.79}}, "SiO₂": {"is": "amorphous SiO₂ with 4.1 OH per nm²", "note": "This is one patch of 1.5 nm² of one glass, whose sites differ from each other and from other patches'. It has strained small rings, and hollows about 5 Å deep.", "slab's_band_edges_from_the_vacuum_eV": {"r²SCAN+rVV10": {"highest_filled": -8.15, "lowest_empty": -1.93}, "HSE06-D3(BJ)": {"highest_filled": -9.09, "lowest_empty": -1.75}}}}, "inhibitor_on_the_clean_surfaces": {"TiN(100)": {"whole_molecule": {"shortest_distances_Å": {"its C to the face's Ti": 2.04}, "its_most_stretched_bond": "C–C, by 9%", "bader_charge_of_the_bound_molecule_e": -0.81, "binding_energy_eV": {"r²SCAN+rVV10": -1.14, "rev-vdW-DF2": -0.75, "optB88-vdW": -0.95, "spread": "0.39 eV (34%)"}, "vibrations": "calculated", "desorption": {"log10_prefactor_per_second_at_250_C": 17.9, "log10_rate_constant_per_second": {"r²SCAN+rVV10": [4.8, 7.4, 9.0], "rev-vdW-DF2": [9.4, 11.1, 12.2], "optB88-vdW": [7.0, 9.1, 10.5], "spread": [4.6, 3.7, 3.2]}}}, "fastest_reaction_by_r²SCAN+rVV10_at_250_C": {"equation": "hexyne → C₆H₉* + H*, by C–H scission, on the face's metal atoms", "doubts": ["Some of these results are doubtful; see the notes after them."], "sort": "scission of one of its C–H bonds on the face's metal atoms", "lengths_at_its_top_Å": {"C–H, parting": 1.64}, "bader_charge_of_the_gas's_atoms_at_its_end_e": -1.1, "barrier_eV": {"r²SCAN+rVV10": 1.34, "rev-vdW-DF2": 1.21, "optB88-vdW": 1.23, "spread": "0.13 eV (10%)"}, "top_eV": {"r²SCAN+rVV10": 0.21, "rev-vdW-DF2": 0.46, "optB88-vdW": 0.28, "spread": "0.25 eV (119%)"}, "reaction_energy_eV": {"r²SCAN+rVV10": -0.83, "rev-vdW-DF2": -0.46, "optB88-vdW": -0.69, "spread": "0.37 eV (45%)"}, "vibrations": "calculated", "log10_prefactor_per_second_at_250_C": 13.6, "notes_on_the_results": {"doubts": ["By r²SCAN+rVV10 at 250 °C its H could return within a second, so its rate holds only if that H is carried off.", "Its reaction energy is that of a lower form of the product, to which no way was calculated."]}}, "log10_rate_of_the_fastest_reaction_per_site_per_second": {"r²SCAN+rVV10": [-0.8, 0.0, 0.2], "rev-vdW-DF2": [-3.1, -2.4, -1.8], "optB88-vdW": [-1.0, -0.6, -0.4], "spread": [2.3, 2.4, 2.0]}, "other_reactions": [{"equation": "hexyne → C₆H₁₀*, with new covalent bonds", "r²SCAN+rVV10": {"top_eV": -0.08, "reaction_energy_eV": -0.85}, "notes_on_the_results": {"doubts": ["At 250 °C its product mostly falls back."]}}, {"equation": "hexyne → C₆H₉* + H*, by C–H scission, with the H going to the face's N", "r²SCAN+rVV10": {"top_eV": 0.12, "reaction_energy_eV": -0.33}, "notes_on_the_results": {"doubts": ["At 250 °C its product mostly falls back."]}}]}}, "inhibitor_layers": {"TiN(100)": {"form": "a layer of C₆H₉ from hexyne, held by C–Ti bonds (hexyne → C₆H₉* + ½ H₂)", "doubts": ["Some of these results are doubtful; see the notes after them."], "molecules_in_the_cell": 5, "molecules_per_nm2": 2.8, "height_Å": 5.1, "bonds_to_the_face": {"C–Ti": {"for_each_molecule": 2.0, "mean_Å": 2.38}}, "share_of_the_face_hidden_from_above": 0.89, "widest_opening_from_above_Å": 1.5, "widest_opening_with_one_missing_Å": 4.6, "energy_of_adding_the_first_eV": {"r²SCAN+rVV10": -0.92, "rev-vdW-DF2": -0.7, "optB88-vdW": -0.86, "spread": "0.22 eV (24%)"}, "notes_on_the_results": {"doubts": ["The program warned of the cell with 1 molecule (density in vacuum).", "The program warned of the cell with 2 molecules (density in vacuum).", "The program warned of the cell with 3 molecules (density in vacuum).", "The program warned of the cell with 4 molecules (density in vacuum).", "The program warned of the cell with 5 molecules (density in vacuum).", "The program warned of the cell with 6 molecules (density in vacuum).", "The program warned of the layer with a hole (density in vacuum)."]}}, "SiO₂": {"form": "a layer of C₆H₁₁ from hexyne, held by C–O bonds, in place of some of the face's H (hexyne + H* → C₆H₁₁*)", "doubts": ["Some of these results are doubtful; see the notes after them."], "molecules_in_the_cell": 5, "molecules_per_nm2": 3.4, "height_Å": 4.4, "bonds_to_the_face": {"C–O": {"for_each_molecule": 1.0, "mean_Å": 1.39}}, "share_of_the_face_hidden_from_above": 0.94, "widest_opening_from_above_Å": 1.2, "widest_opening_with_one_missing_Å": 4.1, "face's_protons_left_in_the_cell": {"O–H": 1}, "energy_of_adding_the_first_eV": {"r²SCAN+rVV10": -1.68, "rev-vdW-DF2": -1.61, "optB88-vdW": -1.79, "HSE06-D3(BJ)": -1.78, "ωB97M-V": -1.64, "spread": "0.18 eV (11%)"}, "notes_on_the_results": {"doubts": ["By r²SCAN+rVV10 this form wouldn't be taken up in 100 s at 100 Pa and then stay for a second, between 100 and 300 °C, so the layer may not form.", "The layer with a hole lies 0.3 eV above the best packing of as many molecules, and one of its face's atoms is 1.6 Å from its place on the clean face. So the hole may be more reactive than a site that was never filled."]}}}, "precursor_on_a_full_layer": {"TiN(100)": {"cell": "1.78 nm², with 235 atoms in the slab and its layer, 2×2 k-points and a cutoff of 510 eV", "not_searched": ["No attack on the inhibitor was searched, since none of the usual sorts suits it and this precursor.", "The clean face's reaction RuCp₂ → Ru(C₅H₅)* + C₅H₅* wasn't searched here."], "whole_molecule": {"shortest_distances_Å": {"its H to an inhibitor's C": 2.65}, "height_of_its_Ru_above_the_undisturbed_layer's_highest_heavy_atom_Å": 1.6, "bader_charge_of_the_bound_molecule_e": 0.01, "binding_energy_eV": {"r²SCAN+rVV10": -0.67, "rev-vdW-DF2": -0.55, "optB88-vdW": -0.78, "spread": "0.23 eV (34%)"}, "vibrations": "estimated", "desorption": {"log10_prefactor_per_second_at_250_C": 16.3, "log10_rate_constant_per_second": {"r²SCAN+rVV10": [9.7, 11.0, 11.8], "rev-vdW-DF2": [11.0, 12.1, 12.7], "optB88-vdW": [8.4, 9.9, 10.9], "spread": [2.6, 2.2, 1.8]}}}, "fastest_reaction_by_r²SCAN+rVV10_at_250_C": {"equation": "RuCp₂ → C₁₀H₉Ru* + H*, by C–H scission, on the face's metal atoms", "doubts": ["Its way in between the inhibitors wasn't followed all the way from the gas, and may have a higher point.", "Some of these results are doubtful; see the notes after them."], "sort": "scission of one of its C–H bonds on the face's metal atoms", "lengths_at_its_top_Å": {"C–H, parting": 1.66}, "barrier_eV": {"r²SCAN+rVV10": 2.9, "rev-vdW-DF2": 2.99, "optB88-vdW": 2.98, "spread": "0.09 eV (3%)"}, "vibrations": "estimated", "log10_prefactor_per_second_at_250_C": 11.1, "notes_on_the_results": {"doubts": ["By r²SCAN+rVV10 at 250 °C its H could return within a second, so its rate holds only if that H is carried off.", "Its saddle wasn't followed down to the reactants and the products."]}}, "log10_rate_of_the_fastest_reaction_per_site_per_second": {"r²SCAN+rVV10": [-27.0, -22.1, -18.7], "rev-vdW-DF2": [-29.5, -24.1, -20.4], "optB88-vdW": [-26.6, -21.8, -18.5], "spread": [2.9, 2.3, 1.9]}, "other_reactions": [{"equation": "RuCp₂ → C₁₀H₉Ru* + H*, by C–H scission, with the H going to the face's N", "doubts": ["Some of these results are doubtful; see the notes after them."], "notes_on_the_results": {"doubts": ["At 250 °C its product mostly falls back.", "Its saddle wasn't followed down to the reactants and the products."]}}]}, "SiO₂": "It wasn't calculated, since this layer isn't shown to stay at any of these temperatures, by any of the methods."}, "precursor_on_a_layer_with_one_molecule_missing": {"TiN(100)": {"cell": "1.78 nm², with 220 atoms in the slab and its layer, 2×2 k-points and a cutoff of 510 eV", "not_searched": ["No attack on the inhibitor was searched, since none of the usual sorts suits it and this precursor.", "The clean face's reaction RuCp₂ → Ru(C₅H₅)* + C₅H₅* wasn't searched here."], "whole_molecule": {"shortest_distances_Å": {"its C to the face's Ti": 2.91}, "height_of_its_Ru_above_the_undisturbed_layer's_highest_heavy_atom_Å": 0.2, "bader_charge_of_the_bound_molecule_e": -0.01, "binding_energy_eV": {"r²SCAN+rVV10": -0.93, "rev-vdW-DF2": -0.77, "optB88-vdW": -1.04, "spread": "0.27 eV (29%)"}, "vibrations": "estimated", "desorption": {"log10_prefactor_per_second_at_250_C": 16.3, "log10_rate_constant_per_second": {"r²SCAN+rVV10": [6.5, 8.4, 9.6], "rev-vdW-DF2": [8.4, 9.9, 10.9], "optB88-vdW": [5.3, 7.4, 8.8], "spread": [3.1, 2.5, 2.1]}}}, "fastest_reaction_by_r²SCAN+rVV10_at_250_C": {"equation": "RuCp₂ → C₁₀H₉Ru* + H*, by C–H scission, on the face's metal atoms", "doubts": ["Some of these results are doubtful; see the notes after them."], "sort": "scission of one of its C–H bonds on the face's metal atoms", "lengths_at_its_top_Å": {"C–H, parting": 1.67}, "barrier_eV": {"r²SCAN+rVV10": 1.72, "rev-vdW-DF2": 1.78, "optB88-vdW": 1.73, "spread": "0.06 eV (3%)"}, "top_eV": {"r²SCAN+rVV10": 0.78, "rev-vdW-DF2": 1.0, "optB88-vdW": 0.69, "spread": "0.31 eV (40%)"}, "reaction_energy_eV": {"r²SCAN+rVV10": 0.05, "rev-vdW-DF2": 0.42, "optB88-vdW": 0.03, "spread": "0.39 eV"}, "vibrations": "estimated", "log10_prefactor_per_second_at_250_C": 11.7, "notes_on_the_results": {"doubts": ["By r²SCAN+rVV10 at 250 °C its H could return within a second, so its rate holds only if that H is carried off."]}}, "log10_rate_of_the_fastest_reaction_per_site_per_second": {"r²SCAN+rVV10": [-9.0, -7.4, -6.3], "rev-vdW-DF2": [-11.7, -9.6, -8.1], "optB88-vdW": [-8.0, -6.6, -5.6], "spread": [3.7, 3.0, 2.5]}, "other_reactions": [{"equation": "RuCp₂ → C₁₀H₉Ru* + H*, by C–H scission, with the H going to the face's N", "r²SCAN+rVV10": {"top_eV": 0.47, "reaction_energy_eV": 0.31}, "notes_on_the_results": {"doubts": ["At 250 °C its product mostly falls back."]}}]}, "SiO₂": "It wasn't calculated, since this layer isn't shown to stay at any of these temperatures, by any of the methods."}, "comparison": {"about": "These are calculated steps on ideal slabs, and no forecast of whether or where a film grows, even where the methods agree. A rule that we built on such steps called 22 of 50 published cases of selective deposition rightly (44%), where always saying “no selectivity” gets 25. What follows comes from the same states as the rates above. The precursor's uptake is how often an empty site gains it for at least a second. Where the bound molecule stays that long, every collision is assumed to count, less any that a calculated saddle before that state turns back. Otherwise it's the collisions times the chance of its likeliest reaction that leaves its central atom there. It has a range where a product can fall back or carry that atom off, or where the whole molecule, if it ignored its neighbours, would fill most sites but leaves within a second, as the further step that uses that state up takes a second or no time. Where r²SCAN+rVV10 has a by-product leave within that second, its calculated exit is the further step, and gives no range. By our own criterion the inhibitor stays where a lone molecule takes the layer's form within 100 s at 100 Pa, and then can't return to the gas within a second. A form that loses an H to a metal, or an acidic one to a bare metallic nitride's N or a metal's adsorbed O (whose hop to the metal is assumed), stays instead unless it's over 0.2 eV uphill in free energy, with that H adsorbed or gone as H₂ at 0.1 Pa, and always where we lack the H's energy. The layer is then taken to be complete, unless heat removes one of its molecules, or takes one over the top of a scission on a metal (other than a β hydrogen's), within a second, which may only thin it, and the precursor then has no rate. Nor has it where a form that wouldn't last crosses such a top, or loses one of two fragments other than H, sooner than it returns to the gas. Otherwise, where no form stays the surface is taken to be clean, though a few molecules may still break there, and where only another form does, whose layer wasn't calculated, the precursor has no rate. A layer is full by our own cut-off on what a further molecule gains, and a missing molecule's site is as it was before the inhibitor came. Further bonds, cross-links and reactions of a molecule's leftover ligands are left out, and only a few sorts of loss were searched. A form that has given off a by-product is assumed not to return, though on a hydroxylated oxide it might, by taking a neighbouring OH's proton.", "the_inhibitor's_fate": {"TiN(100)": {"note": "These leave out its decomposition, which has no calculated rate.", "r²SCAN+rVV10": ["stays unless it decomposes", "stays unless it decomposes", "stays unless it decomposes"], "rev-vdW-DF2": ["reacts too slowly to stay", "reacts too slowly to stay", "stays but may not fill its layer"], "optB88-vdW": ["stays unless it decomposes", "stays unless it decomposes", "stays unless it decomposes"]}, "SiO₂": {"r²SCAN+rVV10": ["reacts too slowly to stay", "reacts too slowly to stay", "reacts too slowly to stay"], "rev-vdW-DF2": ["reacts too slowly to stay", "reacts too slowly to stay", "reacts too slowly to stay"], "optB88-vdW": ["reacts too slowly to stay", "reacts too slowly to stay", "reacts too slowly to stay"], "HSE06-D3(BJ)": ["reacts too slowly to stay", "reacts too slowly to stay", "reacts too slowly to stay"], "ωB97M-V": ["reacts too slowly to stay", "reacts too slowly to stay", "reacts too slowly to stay"]}}, "log10_of_the_precursor's_uptake_on_TiN(100)_over_that_on_SiO₂": {"without the inhibitor": {"r²SCAN+rVV10": ["0.6 to 11.5", "4.5 to 9.3", "3.1 to 7.2"], "rev-vdW-DF2": ["0.2 to 9.5", "3.5 to 7.5", "2.3 to 5.7"], "optB88-vdW": ["-2.6 to 6.6", "2.0 to 5.6", "1.1 to 4.1"], "spread": [3.7]}}, "at_250_C": {"the inhibitor": "By r²SCAN+rVV10, on TiN(100) the inhibitor stays unless it decomposes, and on SiO₂ it reacts too slowly to stay. On TiN(100) the layer's form lasts only if the H that it loses is carried off. On TiN(100) no rate is given for the layer's loss by heat or H₂. By rev-vdW-DF2, on TiN(100) it reacts too slowly to stay.", "without the inhibitor": "By r²SCAN+rVV10, on TiN(100) the precursor is taken up by reacting (RuCp₂ → C₁₀H₉Ru* + H*, by C–H scission, on the face's metal atoms), at about 10^-6 s⁻¹, or at about 10^-1 s⁻¹ if the product of another path (RuCp₂ → C₁₀H₉Ru* + H*, by C–H scission, with the H going to the face's N), which can fall back, is used up at once. On TiN(100) that holds only if the H that it loses doesn't return. On SiO₂ the precursor is taken up by reacting (O–H* + RuCp₂ → O–Ru(C₅H₅)* + CpH), at under 10^-10 s⁻¹. Its calculated uptake is at least tenfold faster on TiN(100) by all 3 methods."}}, "run_times": {"about": "Measured hours of all the calculations that this pair draws on, most of which other records share. A card is a GPU.", "programs": ["dft", "dft", "PET-MAD-S 1.6.0", "simple-dftd3 1.7"], "r²SCAN+rVV10": {"core_hours": 1468.89, "card_hours": 0.26}, "rev-vdW-DF2": {"core_hours": 144.59}, "optB88-vdW": {"core_hours": 146.43}, "HSE06-D3(BJ)": {"core_hours": 0.26, "card_hours": 0.13}, "ωB97M-V": {"core_hours": 0.85, "card_hours": 0.26}, "searches, and other runs": {"core_hours": 590.54, "card_hours": 0.24}}}